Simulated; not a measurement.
{"formula": "MgUF6", "space_group": "Fm-3m", "property": "electric field gradients and quadrupole couplings", "method": {"name": "r²SCAN+U (U = 1 eV on uranium)", "program": "our DFT code", "known_error": "In our tests on 74 crystals, none a known magnet or with a U, 83 quadrupole couplings lay typically 10% from the measured ones, but small ones can be far off, and in four salts with nearly degenerate d orbitals Fe's Mössbauer splittings were mostly 1.6 to 3 times too large."}, "notes": ["The gradients are for atoms at rest. Vzz is the tensor's principal value of largest size. A coupling is the size of eQVzz/h, for the isotope's tabulated quadrupole moment Q (Stone, IAEA, INDC(NDS)-0833, 2021).", "Spin–orbit coupling is left out, which can move the gradients at and beside U. In our tests it moved some heavy elements' by next to nothing, and Bi's in Bi₂Se₃ by over half.", "The gradients are those of the magnetic state, whose order, uneven filling of the orbitals or slight distortion can give a site a gradient or an asymmetry that the structure's symmetry forbids. Where it makes a site's atoms differ, the largest is given. An NQR line leaves out the hyperfine field of that order, which would split it.", "The remaining notes are on the crystal's structure and ground state.", "The ground state's moments on uranium are the spins alone, without the orbital moments that spin–orbit coupling brings. The real moments on uranium, and their order, may be quite different, or they may vanish.", "In our tests on UO₂, CeO₂ and CeF₃, the gap in r²SCAN+U was about 1 to 3 eV too narrow (against the measured gaps in Chen and Kaltsoyannis, J. Phys. Chem. C 126, 11426, 2022; Lukens et al., Chemical Science, 2023; and Itoh et al., Journal of Luminescence, 2009).", "With spin–orbit coupling a gap in r²SCAN+U is usually too narrow, so it needn't be nearer the real one than the gap without.", "r²SCAN+U can choose the wrong magnetic order, or give one to a crystal that really has none."], "caution": "The crystal's structure or ground state is in some doubt; see the notes after the results.", "values": {"sites": {"Mg": {"Vzz_1e21_V_per_m2": -0.009, "asymmetry": 0.0, "isotope": "25Mg", "quadrupole_coupling_size_MHz": 0.045, "highest_NQR_line_MHz": 0.014}, "U": {"Vzz_1e21_V_per_m2": null}, "F": {"Vzz_1e21_V_per_m2": 5.11, "asymmetry": 0.09, "Vzz_axis": "along ⟨100⟩ (along its bonds to Mg and U)"}}}, "structure": {"cell": {"a": 8.339}, "sites": [["Mg", "4a", 0, 0, 0], ["U", "4b", 0.5, 0.5, 0.5], ["F", "24e", 0.2377, 0, 0]], "relaxed_in": "r²SCAN+U (U = 1 eV on uranium)", "starting_structure": "a calculated one from the Alexandria database"}, "ground_state": {"method": "r²SCAN+U", "program": "our DFT code", "energy_above_hull_meV_per_atom": 53, "magnetic_order": "ferromagnetic", "kind_of_order_is_decided_in_this_method": false}, "repeats": [{"of": "a calculation of field gradients", "report": ["Where the record gives no value, any figure that this repeat has for it isn't a value either.", "Electric field gradients at F, by VASP in r²SCAN+U, for the crystal at rest. Vzz is the tensor's principal value of largest size, in 10²¹ V/m², and η its asymmetry. Every atom is held where it was in our DFT code's calculation of the field gradients.", "F: Vzz = +5.08 along ⟨100⟩ (along its bonds to Mg and U) and η = 0.09.", "Among this site's atoms, Vzz lies along 3 different directions.", "Vzz at other sites: Mg 0 by symmetry, U −11.8. Vzz at U is unsure, since the f shell may be partly filled, and this calculation can't be relied on for which of its orbitals are filled.", "Spin–orbit coupling is left out, which can move the gradients at and beside U.", "VASP can't search for the lowest filling of the f orbitals, so it was started from the one that our DFT code found, and kept that.", "In our tests in r²SCAN, gradients of over 10²¹ V/m² differed between the two codes by 2.5% in the median, and by 14% or more at one site in ten.", "The number of sites follows from the structure, which the repeat holds, so it isn't checked."], "run_times": {"this_calculation": ["Our DFT code, r²SCAN+U single point, 4 runs (8 atoms, spin-polarised): from 9 s (50 k-points, light settings) to 31 s (320 k-points) on 4 vCPUs (Intel Xeon), summing to 69 s.", "Our DFT code, r²SCAN+U search for the lowest filling of the orbitals, 2 runs (8 atoms, 16 k-points, spin-polarised, light settings): 6 to 7 s each on 4 vCPUs (Intel Xeon)."]}}], "notes_on_the_results": {"notes": ["In 10²¹ V/m², Vzz comes out as +1.4 (asymmetry 0.00) at U. That isn't given as a value, since the f shell may be partly filled, and this calculation can't be relied on for which of its orbitals are filled.", "Among the atoms of F, Vzz lies along 3 different directions.", "By Löwdin's projections, F's p orbital along the axis of Vzz holds 1.83 electrons, and the two across it 1.90 each on average. These counts move charge from anions to cations, so they compare only between sites with like neighbours, and to about 0.03 electron. In our tests an imbalance of under 0.2 electron followed the gradient poorly.", "The remaining notes are on the crystal's structure and ground state.", "The magnetic order is undecided, since the lowest states are too close to rank with confidence.", "The gap depends on the order: in r²SCAN+U and on the same k-points, another state, with opposed spins and no net moment, has a gap that is 0.05 eV wider.", "An order of the f orbitals strains the crystal by up to 1.6% and shifts atoms by up to 0.02 Å, which is averaged out in the structure that is given.", "The electrons with a U may settle in several states, and this is the lowest that a search found in this cell. An order of f orbitals can distort a crystal far more here than it really does."]}, "run_times": {"this_property": ["Our DFT code, r²SCAN+U single point with electric field gradients (8 atoms, 400 k-points, spin-polarised): 40 s on 4 vCPUs (Intel Xeon).", "Our DFT code, r²SCAN+U single point (8 atoms, 400 k-points, spin-polarised): 37 s on 4 vCPUs (Intel Xeon).", "Together these used 5.1 vCPU-minutes."]}}